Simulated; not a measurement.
{"formula": "RbKSnSe2S", "space_group": "P-1", "property": "effective masses", "method": {"name": "r²SCAN+rVV10 without spin–orbit coupling or phonons, as the bare bands' conductivity masses, averaged over each edge's carriers at 300 K", "program": "The DFT code and BoltzTraP2 26.3.1", "known_error": "We have no test on bands as narrow as its holes', whose masses depend strongly on the functional, and whose real carriers often hop as small polarons, while in our tests the electrons' masses of 12 semiconductors were 8% off HSE06's."}, "notes": ["A carrier's mass is the harmonic mean over directions.", "The distance to the next band is the least at one k-point, among the states within 0.1 eV of the edge.", "Spin–orbit coupling on its heavy atoms can change the masses markedly.", "Coordinates of k are in the reciprocal axes of the conventional cell.", "The remaining notes are on the crystal's structure and ground state.", "The gap in r²SCAN+rVV10 is typically 20 to 30% too narrow, by our tests."], "values": {"electron_mass_mₑ": 0.45, "electron_masses_by_direction_mₑ": {"at 15° from [01−1]": 0.38, "at 20° from [1−1−1]": 0.45, "at 15° from [101]": 0.55}, "electron_density_of_states_mass_mₑ": 0.43, "effective_density_of_conduction_states_at_300_K_per_cm3": 7e+18, "conduction_bottom_at": "Γ", "distance_to_the_next_conduction_band_eV": 0.41, "hole_mass_mₑ": 3.6, "hole_masses_by_direction_mₑ": {"at 3° from a": 1.7, "at 9° from the normal to the ab plane": 5.3, "at 2° from the normal to the ac plane": 18}, "hole_density_of_states_mass_mₑ": 5.3, "effective_density_of_valence_states_at_300_K_per_cm3": 3.1e+20, "valence_top_at": "zone-boundary point k = (0, 0, 0.5)", "distance_to_the_next_valence_band_eV": 0.01}, "structure": {"cell": {"a": 6.935, "b": 7.73, "c": 8.515, "alpha": 76.69, "beta": 73.44, "gamma": 66.93}, "sites": [["Rb", "2i", 0.1527, 0.4526, 0.1847], ["K", "2i", 0.4001, 0.7999, 0.3742], ["Sn", "2i", 0.1433, 0.9379, 0.8101], ["Se", "2i", 0.136, 0.1861, 0.5683], ["Se", "2i", 0.3455, 0.6025, 0.7708], ["S", "2i", 0.2255, 0.0359, 0.035]], "relaxed_in": "r²SCAN+rVV10", "starting_structure": "a calculated one from the Open Quantum Materials Database"}, "ground_state": {"method": "r²SCAN+rVV10", "program": "dft", "energy_above_hull_meV_per_atom": 1, "magnetic_order": "none"}, "run_times": {"this_property": ["r²SCAN+rVV10 single point with band energies, 5 runs (12 atoms, 36 k-points): from 18 s (bands at 71 k-points) to 64 s (bands at 320 k-points) on 16 vCPUs (Intel Xeon), summing to 2.8 min.", "BoltzTraP2, band interpolation and Boltzmann transport (12 atoms, 8 bands, 606 irreducible k-points): 7 s on 4 vCPUs (Intel Xeon).", "Together these used 46 vCPU-minutes."]}}